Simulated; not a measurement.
{"formula": "C8H9BrO2", "space_group": "Pnma", "property": "refractive index and optical absorption", "method": {"name": "r²SCAN+rVV10 by independent particles, moved to HSE06's gap, without excitons, local fields, phonons or spin–orbit coupling", "program": "dft", "known_error": "In our tests on three crystals of molecules or rare-gas atoms the refractive index was 6 to 9% too high, partly because their relaxed cells are denser than the measured ones."}, "notes": ["Local fields, which are strong in a molecule or a molecular ion, would lower the index most along its bonds, and can halve the birefringence, though they hardly changed a carbonate's.", "The onsets rest on HSE06's gap, which is too narrow in such crystals, and leave out excitons, which lower a real edge and so take back much of that error, or reverse it. In our two tests, that gap lay 0.3 and 0.4 eV above the measured edge of absorption.", "The remaining notes are on the crystal's structure and ground state.", "In a crystal of molecules, the gap in r²SCAN+rVV10 was typically 35 to 45% narrower than by G₀W₀ in our tests."], "values": {"refractive_index_at_long_wavelengths": 1.77, "electronic_permittivity": 3.13, "refractive_index_at_589_nm": 1.81, "refractive_index_at_589_nm_by_polarisation": {"along a": 1.77, "along b": 1.89, "along c": 1.77}, "birefringence_at_long_wavelengths": 0.104, "birefringence_at_589_nm": 0.119, "abbe_number": 25, "onset_of_direct_absorption_at_1_per_μm_eV": 4.82, "onset_above_band_gap_eV": 0.28, "onset_of_direct_absorption_at_10_per_μm_eV": 4.95, "direct_absorption_at_589_nm_per_μm": 0, "efficiency_of_an_ideal_solar_cell_0.5_μm_thick_by_direct_absorption_percent": 0.0}, "structure": {"cell": {"a": 11.79, "b": 13.254, "c": 4.992}, "sites": [["C", "4c", 0.0651, 0.25, 0.1134], ["C", "4c", 0.4041, 0.25, 0.7915], ["C", "8d", 0.0266, 0.1583, 0.0181], ["C", "8d", 0.0545, 0.6596, 0.1862], ["C", "8d", 0.1704, 0.5615, 0.4796], ["H", "4c", 0.3435, 0.25, 0.954], ["H", "8d", 0.056, 0.0867, 0.0958], ["H", "8d", 0.1373, 0.5944, 0.6643], ["H", "8d", 0.1865, 0.0186, 0.5084], ["H", "8d", 0.249, 0.5998, 0.4225], ["O", "8d", 0.0885, 0.5672, 0.2701], ["Br", "4c", 0.1784, 0.25, 0.3869]], "relaxed_in": "r²SCAN+rVV10", "starting_structure": "a measured one from the Crystallography Open Database"}, "ground_state": {"method": "r²SCAN+rVV10", "program": "dft", "energy_above_hull_meV_per_atom": 241, "magnetic_order": "none"}, "notes_on_the_results": {"notes": ["Every transition is moved up by 0.82 eV, which makes the least direct gap 4.76 eV, as in HSE06. The band gap in HSE06 is 4.54 eV, and without phonons nothing is absorbed between the two.", "The transition across r²SCAN+rVV10's least direct gap, at Γ, is forbidden or nearly so: its Kane energy 2|p|²/m is under 0.01 eV. The first transition at that point whose mean Kane energy is 1 eV or more lies 0.21 eV higher.", "Some polarisation reaches 1 per μm at 4.80 eV, and at 4.94 eV all of them do, a spread of 0.14 eV. By axis, it is first reached at 4.80 eV along a, 4.90 eV along b and 4.94 eV along c.", "Up to 12 eV, the mean ε₂, smoothed by 0.1 eV, has 5 peaks, of which the lowest in energy and the most prominent are 5.5 at 5.1 eV, 4.3 at 5.9 eV, 2.1 at 8.9 eV and 2.3 at 9.5 eV."]}, "run_times": {"this_property": ["HSE06 single point with band energies (80 atoms, 8 k-points, bands at 4 k-points): 36 s on 32 vCPUs (Intel Xeon).", "r²SCAN+rVV10 single point with independent-particle optics (80 atoms, 24 k-points, 12-point k-mesh for the optics, 310 bands, k·p interpolation between the k-points): 47 s on 16 vCPUs (AMD EPYC).", "r²SCAN+rVV10 single point with independent-particle optics (80 atoms, 24 k-points, 1 k-point for the optics, 120 empty bands): 38 s on 16 vCPUs (Intel Xeon).", "Together these used 42 vCPU-minutes."]}}